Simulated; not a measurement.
{"formula": "Y7ScO12", "space_group": "C2/c", "property": "Bader charges", "method": {"name": "r²SCAN, with Bader's analysis of the density", "program": "our DFT code", "known_error": "In our tests on over 100 crystals, our DFT code's and VASP's mean charges of an element differed by 0.01 e in the median, and by about 0.3 e at most, in perchlorates, where our DFT code's match a calculation with all the electrons."}, "notes": ["A Bader charge is not an oxidation state: in a salt it's usually smaller, and in an alloy it also counts how the atoms share the space.", "Our own script averages the atoms' charges, and gives any maximum of the density on a bond between two like atoms of a non-metal or metalloid to those atoms.", "The remaining notes are on the crystal's structure and ground state.", "The gap in r²SCAN is typically 20 to 30% too narrow, by our tests."], "structure": {"cell": {"a": 14.833, "b": 10.518, "c": 10.51, "beta": 134.84}, "sites": [["Y", "4a", 0, 0, 0], ["Y", "4e", 0, 0.2203, 0.25], ["Y", "4e", 0, 0.7117, 0.25], ["Y", "8f", 0.216, 0.2514, 0.7176], ["Y", "8f", 0.2461, 0.4981, 0.5302], ["Sc", "4b", 0, 0.5, 0], ["O", "8f", 0.0903, 0.3738, 0.4571], ["O", "8f", 0.1003, 0.1314, 0.7436], ["O", "8f", 0.1262, 0.364, 0.0338], ["O", "8f", 0.1314, 0.1403, 0.2296], ["O", "8f", 0.1356, 0.41, 0.7628], ["O", "8f", 0.1408, 0.1008, 0.5104]], "relaxed_in": "r²SCAN", "starting_structure": "an ordered model of a disordered alloy, made by putting other elements into a structure from the Materials Project or the Crystallography Open Database and relaxing it with the learned potential PET-OMat"}, "values": {"mean_charges_e": {"Y": 2.21, "Sc": 2.12, "O": -1.46}, "mean_basin_volumes_Å3": {"Y": 12.9, "Sc": 8.9, "O": 16.0}}, "ground_state": {"method": "r²SCAN", "program": "our DFT code", "energy_above_hull_meV_per_atom": 14, "magnetic_order": "none"}, "run_times": {"this_property": ["Our DFT code, r²SCAN single point with Bader charges (40 atoms, 4×4×4 k-mesh): 20 s on 16 vCPUs (AMD EPYC)."]}}